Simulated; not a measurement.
{"formula": "PbCu2MnCl6", "space_group": "R-3", "property": "effective masses", "method": {"name": "r²SCAN+U without spin–orbit coupling or phonons, as the bare bands' conductivity masses, averaged over each edge's carriers at 300 K", "program": "The DFT code and BoltzTraP2 26.3.1"}, "notes": ["A carrier's mass is the harmonic mean over directions.", "The distance to the next band is the least at one k-point, among the states within 0.1 eV of the edge.", "The masses are averaged over magnetic domains.", "Spin–orbit coupling on its heavy atoms can change the masses markedly.", "The moments are held in their order, which a real crystal may have lost at 300 K. Another order, even of nearly the same energy, can halve or double a heavy mass.", "These masses can depend strongly on the U, and with the same U two codes differed by a quarter in one of our tests. Real carriers in such a crystal may hop as small polarons, which are left out.", "The remaining notes are on the crystal's structure and ground state.", "r²SCAN binds monovalent Cu in halides too weakly against divalent Cu and the metal, by 0.3 to 0.5 eV for each Cu atom in our tests against measurement. So it makes the real CuCl, CuBr and CuI unstable, and halides with less Cu too stable.", "In our tests on five chlorides and bromides, the gap in r²SCAN with a U was up to 1.5 eV too narrow.", "With spin–orbit coupling a gap in r²SCAN+U is usually too narrow, so it needn't be nearer the real one than the gap without.", "r²SCAN+U can choose the wrong magnetic order, or give one to a crystal that really has none."], "caution": "Some of these results are doubtful; see the notes after them.", "structure": {"cell": {"a": 6.661, "c": 18.955}, "sites": [["Pb", "3a", 0, 0, 0], ["Cu", "6c", 0, 0, 0.2413], ["Mn", "3b", 0, 0, 0.5], ["Cl", "18f", 0.0144, 0.3188, 0.4222]], "relaxed_in": "r²SCAN+U (U = 1.7 eV on Mn)", "starting_structure": "a calculated one from the Alexandria database"}, "values": {"electron_mass_mₑ": 0.74, "electron_masses_by_direction_mₑ": {"in the ab plane": 0.55, "along c": 2.2}, "electron_density_of_states_mass_mₑ": 0.81, "effective_density_of_conduction_states_at_300_K_per_cm3": 1.8e+19, "distance_to_the_next_conduction_band_of_its_spin_eV": 0.23, "hole_mass_mₑ": 9.5, "hole_masses_by_direction_mₑ": {"in the ab plane": 8.0, "along c": 15}, "hole_density_of_states_mass_mₑ": 10, "effective_density_of_valence_states_at_300_K_per_cm3": 8e+20, "distance_to_the_next_valence_band_of_its_spin_eV": 0.0}, "ground_state": {"method": "r²SCAN+U", "program": "dft", "energy_above_hull_meV_per_atom": 50, "magnetic_order": "antiferromagnetic"}, "notes_on_the_results": {"notes": ["The magnetic cell is twice as large as the crystal's primitive cell. That folds the bands, so the next band can be the same one, brought from another wavevector."], "on_the_method": {"known_error": "We have no test on magnets or on bands as narrow as its holes', whose masses depend strongly on the functional and the U, and whose real carriers often hop as small polarons."}}, "run_times": {"this_property": ["r²SCAN+U single point with band energies, 5 runs (20 atoms, 100 k-points, spin-polarised): from 85 s (bands at 62 k-points) to 2.8 min (bands at 320 k-points) on 16 vCPUs (Intel Xeon), summing to 11 min.", "BoltzTraP2, band interpolation and Boltzmann transport (20 atoms, 24 bands, 595 irreducible k-points): 13 s on 4 vCPUs (AMD EPYC).", "Together these used 3.0 vCPU-hours."]}}